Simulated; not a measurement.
{"formula": "MgGa2O4", "space_group": "P4_122", "property": "point defect", "of": {"defect": "Li on Mg's site"}, "method": {"name": "DD-RSH-CAM supercell at one k-point, with the atoms held where r²SCAN left them after a search in PBEsol, and corrected for its size", "program": "VASP 6.6.1, with our DFT code for the band gap and the permittivities, and pydefect 0.10.1 for the correction", "known_error": "Four deep acceptors' levels were 0.4 to 1.2 eV deeper than measured."}, "notes": ["Charges from +3 to −1 were calculated, in a supercell of 112 atoms whose images lie 11.7 Å apart. There, at one mean-value k-point, away from Γ, VASP relaxed 16 defect structures with PBEsol, and then, with r²SCAN, the best at each charge that the defect held. A relaxation stops, often at its first step in the second functional, once it is predicted to gain under 4 meV more in the first or 8 meV in the second, and that gain is counted. One that runs out of steps may have up to 50 meV left. The size correction (after Kumagai and Oba) uses a static permittivity of 9.5 to 9.6 by axis.", "VASP then ran DD-RSH-CAM on four of the defect's structures and on the perfect cell, with the atoms held. Those are the states that were stable in r²SCAN or might become so, and the hybrid hasn't tested any other charge. The valence-band top is the perfect cell's highest level, moved by r²SCAN's step from its k-point to the true top, and the gap of 6.4 eV is DD-RSH-CAM's by our DFT code. DD-RSH-CAM's share of exact exchange falls from 100% at short range to 28% at long range, which is the inverse of the crystal's electronic permittivity, and is half way between at 0.3 Å.", "This Li has no valence electron left to give once the defect's charge is −1, so at +1 the further holes are on the host's atoms. Only the nearest neighbours are listed, so longer bonds may be left out.", "The remaining notes are on the crystal's structure and ground state.", "The gap in r²SCAN is typically 20 to 30% too narrow, by our tests."], "caution": "Some of these results are doubtful; see the notes after them.", "values": {"host_band_gap_eV": 6.37, "stable_charges": [1, 0, -1], "transition_levels": [{"charges": "+1/0", "above_valence_band_eV": 1.8, "below_conduction_band_eV": 4.56}, {"charges": "0/-1", "above_valence_band_eV": 2.31, "below_conduction_band_eV": 4.06}]}, "structure": {"cell": {"a": 5.849, "c": 8.264}, "sites": [["Mg", "4a", 0, 0.2448, 0], ["Ga", "4b", 0.5, 0.2427, 0], ["Ga", "4c", 0.2533, 0.2533, 0.375], ["O", "8d", 0.0106, 0.2579, 0.751], ["O", "8d", 0.258, 0.4865, 0.9899]], "relaxed_in": "r²SCAN", "starting_structure": "a calculated one from the Open Quantum Materials Database"}, "ground_state": {"method": "r²SCAN", "program": "our DFT code", "energy_above_hull_meV_per_atom": 0, "magnetic_order": "none"}, "notes_on_the_results": {"notes": ["As the Fermi level rises through the gap, the defect's charge goes from +1 to 0, then −1. (+1/0) lies 1.80 eV above the valence-band top and 4.56 eV below the conduction-band bottom. (0/−1) lies 2.31 eV above the valence-band top and 4.06 eV below the conduction-band bottom.", "Counting from the valence-band top, the study from r²SCAN's energies, in HSE06's gap of 4.8 eV, has (+1/0) unsettled at 0.12 eV; (0/−1) at 1.53 eV. That puts (0/−1) 3.23 eV below HSE06's conduction-band bottom. That study's energy at a charge of 0 isn't plain r²SCAN's, whose self-interaction tends to spread a carrier. The trapped hole's energy is taken from its orbital, as calculated in the same structure without that carrier.", "At a charge of −1, it has 6 O at 2.04 to 2.10 Å, where Mg had 6 O at 2.04 to 2.07 Å. At a charge of 0, with one unpaired electron and 79% of the atoms' spin on one O, it has 5 O at 1.91 to 2.11 Å, where Mg had 6 O at 2.04 to 2.07 Å (of which 1 O is now 2.42 Å away). At a charge of +1, it has 6 O at 1.93 to 2.11 Å, where Mg had 6 O at 2.04 to 2.07 Å, and 2 O atoms have moved 0.8 Å off their sites, and two O have formed a bond of 1.53 Å.", "At a charge of +1, DD-RSH-CAM leaves a force of 1.6 eV/Å, net of any in the perfect cell, on an atom, so that state might gain up to some tenths of an eV by relaxing. With self-interaction taken out, the study in r²SCAN traps a hole 1.53 eV from the valence-band top, at a charge of 0. Methods can differ by half an eV or more on such a carrier, even on one structure.", "In the study in r²SCAN, the last hole at a charge of +1 is bound hardly more deeply, if at all, than one that traps itself in the perfect crystal, which gains 0.57 eV with its self-interaction avoided. So it may belong or pass to the host, and that charge may not be stable. In our tests on nine oxides of Zn, Cd or main-group metals, DD-RSH-CAM's gap was always wider than the measured one, by 0.7 eV on average. So this gap may be too wide, and levels may lie nearer one edge or both than is given."]}, "run_times": {"this_property": ["Our DFT code, r²SCAN DFPT permittivity and Born charges with their ground state (28 atoms, 36 k-points, further k-points of its own for the field's response): 19 s on 16 vCPUs (AMD EPYC).", "Our DFT code, RPA@r²SCAN dielectric matrix at one q-point with its ground state (28 atoms, 2 k-points, 1,180 empty bands, 150 eV screening cutoff): 25 s on 16 vCPUs (AMD EPYC).", "Our DFT code, DD-RSH-CAM single point (28 atoms, 32 k-points): 80 s on 16 vCPUs (Intel Xeon).", "Our DFT code, r²SCAN single point (28 atoms, 36 k-points): 18 s on 4 vCPUs (AMD EPYC).", "Our DFT code, HSE06 single point (28 atoms, 32 k-points): 75 s on 16 vCPUs (AMD EPYC).", "Our DFT code, r²SCAN single point with band energies (28 atoms, 64 k-points, bands at 4 k-points): 19 s on 4 vCPUs (Intel Xeon).", "Our DFT code, r²SCAN DFPT Γ-point phonons, permittivity and Born charges with their ground state (28 atoms, 36 k-points, further k-points of its own for the field's response): 76 s on 16 vCPUs (AMD EPYC).", "pydefect, finite-size charge corrections, 26 runs: 2 to 5 s each on 4 vCPUs (AMD EPYC), summing to 66 s.", "Its runs, timed or not, include those on the perfect crystal, and the semilocal search for the defect's structures."]}}